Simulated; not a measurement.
{"formula": "Ba2SrAs4", "space_group": "Fdd2", "property": "point defect", "of": {"defect": "As vacancy", "site": ["As", "16b", 0.0943, 0.3287, 0.9967]}, "method": {"name": "DD-RSH-CAM supercell at one k-point, with the atoms held where r²SCAN+rVV10 left them after a search in PBEsol, and corrected for its size", "program": "VASP 6.6.1, with our DFT code for the band gap and the permittivities, and pydefect 0.10.1 for the correction"}, "notes": ["A shallow level's depth isn't the hybrid's own, since the model takes its mass and permittivity from the study in r²SCAN."], "caution": "Some of these results are doubtful; see the notes after them.", "values": {"host_band_gap_eV": 1.26, "stable_charges": [1, 0], "further_charges_may_be_stable": true, "transition_levels": [{"charges": "+1/0", "above_valence_band_eV": 1.23, "below_conduction_band_eV": 0.02, "kind": "shallow donor"}]}, "structure": {"cell": {"a": 15.409, "b": 18.753, "c": 6.078}, "sites": [["Ba", "16b", -0.0008, 0.168, 0], ["Sr", "8a", 0, 0, 0.5172], ["As", "16b", 0.0819, 0, 0.0145], ["As", "16b", 0.0943, 0.3287, 0.9967]], "relaxed_in": "r²SCAN+rVV10", "starting_structure": "a calculated one, made by putting other elements into a structure from the Materials Project or the Crystallography Open Database and relaxing it with the learned potential PET-OMat"}, "ground_state": {"method": "r²SCAN+rVV10", "program": "our DFT code", "energy_above_hull_meV_per_atom": 7, "magnetic_order": "none"}, "notes_on_the_results": {"notes": ["Charges from +3 to −1 were calculated, in a supercell of 56 atoms whose images lie 12.2 Å apart. There, at one mean-value k-point, away from Γ, VASP relaxed eight defect structures with PBEsol, and then, with r²SCAN+rVV10, the best at each charge that the defect held. A relaxation stops, often at its first step in the second functional, once it is predicted to gain under 4 meV more in the first or 8 meV in the second, and that gain is counted. One that runs out of steps may have up to 50 meV left. The size correction (after Kumagai and Oba) uses a static permittivity of 13.5 to 18.7 by axis. Of two sites it is on the one that is lowest at a charge of +1, by 0.80 eV in PBEsol. Its other charges were started only there, and on another site its levels may differ.", "VASP then ran DD-RSH-CAM on three of the defect's structures and on the perfect cell, with the atoms held. Those are the states that were stable in r²SCAN or might become so, and the hybrid hasn't tested any other charge. The valence-band top is the perfect cell's highest level, moved by r²SCAN's step from its k-point to the true top, and the gap of 1.3 eV is DD-RSH-CAM's by our DFT code. DD-RSH-CAM's share of exact exchange falls from 100% at short range to 11% at long range, which is the inverse of the crystal's electronic permittivity, and is half way between at 0.4 Å.", "As the Fermi level rises through the gap, the defect's charge seems to go from +1 to 0. (+1/0) is shallow: no deeper state of its electron was found, and a hydrogen-like model with a calculated band mass of 0.47 free-electron masses binds it by roughly 0.023 eV. No negative state was found to be stable in the gap.", "Counting from the valence-band top, the study from r²SCAN+rVV10's energies, in HSE06's gap of 1.2 eV, has (+1/0) shallow, about 0.023 eV from the conduction-band bottom by a hydrogen-like model.", "At a charge of +1, its nearest As (at first 2.47 Å away) moves about 0.15 Å inwards.", "In DD-RSH-CAM some of the charge is in a band at a charge of 0, so that state is left out.", "These further numbers aren't settled. A state at a charge of 0 isn't counted, since some of the charge is in a band. If it is counted, then by DD-RSH-CAM's own states, at +2, +1 and 0, (+1/0) lies 0.02 eV inside the conduction band. The energy of so spread an electron depends on the cell. At its one k-point, the perfect crystal's lowest empty level lies 0.25 eV above the conduction-band bottom, and the electron gains up to 0.17 eV by exchange with itself.", "The study in r²SCAN has these doubts, which the hybrid hasn't tested. A separate search, for the crystal's doping limits, found this defect lower, with a formation energy at the valence-band top of 1.91 eV at a charge of −1, though perhaps on another site. So a stable charge or a level may be missing or wrong here.", "The remaining notes are on the crystal's structure and ground state.", "At its size, the gap in r²SCAN+rVV10 is typically 20 to 40% too narrow, by our tests, and can be under half the real one."], "on_the_method": {"known_error": "This sort of defect wasn't checked systematically, but donors' levels deeper than 0.1 eV were 0.4 eV from measured ones on average, and anion vacancies' 0.2 eV."}}, "run_times": {"this_property": ["Our DFT code, r²SCAN DFPT permittivity and Born charges with their ground state (14 atoms, 96 k-points, further k-points of its own for the field's response): 2.0 min on 16 vCPUs (Intel Xeon).", "Our DFT code, RPA@r²SCAN dielectric matrix at one q-point with its ground state (14 atoms, 3 k-points, 1,832 empty bands, 150 eV screening cutoff): 91 s on 16 vCPUs (AMD EPYC).", "Our DFT code, DD-RSH-CAM single point (14 atoms, 45 k-points): 4.1 min on 16 vCPUs (Intel Xeon).", "Our DFT code, DD-RSH-CAM's screened stand-in single point with band energies (14 atoms, 45 k-points, bands at 2 k-points): 4.4 min on 16 vCPUs (Intel Xeon).", "Our DFT code, r²SCAN single point, 2 runs (14 atoms): 17 s (24 k-points) and 42 s (96 k-points) on 4 vCPUs (AMD EPYC).", "Our DFT code, r²SCAN single point with band energies (14 atoms, 48 k-points, bands at 88 k-points): 30 s on 16 vCPUs (AMD EPYC).", "Our DFT code, r²SCAN single point with band energies (14 atoms, 48 k-points, bands at 4 k-points): 28 s on 4 vCPUs (AMD EPYC).", "Our DFT code, HSE06 single point with band energies (14 atoms, 45 k-points, bands at 2 k-points): 4.7 min on 16 vCPUs (AMD EPYC).", "Our DFT code, r²SCAN single point with band energies (14 atoms, 75 k-points, bands at 4 k-points): 45 s on 4 vCPUs (Intel Xeon).", "Our DFT code, r²SCAN DFPT Γ-point phonons, permittivity and Born charges with their ground state (14 atoms, 48 k-points, further k-points of its own for the field's response): 2.4 min on 16 vCPUs (AMD EPYC).", "pydefect, finite-size charge corrections, 17 runs: 2 to 3 s each on 4 vCPUs (AMD EPYC), summing to 45 s.", "Its runs, timed or not, include those on the perfect crystal, and the semilocal search for the defect's structures."]}}